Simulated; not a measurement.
{"formula": "Ba3Lu4O9", "space_group": "R32", "property": "Pockels effect", "method": {"name": "r²SCAN perturbation theory for χ⁽²⁾, the Raman tensors, the Born charges and the vibrations at Γ, in a clamped cell at 0 K and at low optical frequency", "program": "The DFT code, with our own scripts for combining those by Veithen, Gonze and Ghosez's formula", "known_error": "The error of these figures isn't known, since our tests against measurement counted no such run."}, "notes": ["A direction in square brackets is a lattice vector's.", "The remaining notes are on the crystal's structure and ground state.", "The gap in r²SCAN is typically 20 to 30% too narrow, by our tests."], "caution": "Some of these results are doubtful; see the notes after them.", "structure": {"cell": {"a": 6, "c": 24.89}, "sites": [["Ba", "3a", 0, 0, 0], ["Ba", "6c", 0, 0, 0.4183], ["Lu", "6c", 0, 0, 0.157], ["Lu", "6c", 0, 0, 0.2819], ["O", "9d", 0.5498, 0, 0], ["O", "18f", 0.0122, 0.4611, 0.4436]], "relaxed_in": "r²SCAN", "starting_structure": "a calculated one from the Open Quantum Materials Database"}, "values": {"largest_r_pm_per_V": null, "largest_n3r_pm_per_V": null, "largest_n3r_over_the_permittivity_along_the_field_pm_per_V": null}, "ground_state": {"method": "r²SCAN", "program": "dft", "energy_above_hull_meV_per_atom": 8, "magnetic_order": "none"}, "notes_on_the_results": {"notes": ["This run failed a check, so its figures are only in these notes, as calculated, and aren't given as values. The clamped permittivity, which follows the same vibrations, rests on a polar vibration so soft, at 25 cm⁻¹, that a small error in the forces would change it by more than a fifth. That vibration's kinetic energy is 73% Ba and 20% O.", "The electrons' response keeps r²SCAN's own gap, which is about 3.6 eV on its k-mesh, though a mesh can miss the band edges. The cell is clamped, as above its acoustic resonances, so the part that a piezoelectric strain adds is left out.", "r in pm/V, with its electrons' and its ions' parts in brackets, and x along a and z along c: r₄₁ = +0.25 (0.00, +0.25), r₁₁ = −0.20 (+0.05, −0.25), and symmetry gives the rest.", "The largest coefficient for any polarisation of the light and direction of the field is 0.37 pm/V, for light polarised at θ = 56° from z and φ = −30° from x, and a field along [110]. The clamped permittivity along that field is 21.4.", "Of that coefficient, taken as positive, the electrons give −0.03 pm/V and the ions +0.40. The ions' largest parts come from the vibrations at 74 cm⁻¹ (+0.85 pm/V, with its kinetic energy 41% on Ba, 38% on Lu and 21% on O), 159 cm⁻¹ (−0.42 pm/V, with 77% on O and 22% on Lu) and 129 cm⁻¹ (−0.35 pm/V, with 57% on Lu, 30% on Ba and 13% on O). An error of 0.06 eV/Å² in the force constants could change the largest r by up to about 0.08 pm/V.", "The electrons' refractive index n at low frequency is 1.992 for light polarised across c and 2.035 along it. A field E changes the refractive index n by −n³rE/2.", "The product n³r reaches 2.98 pm/V, for about the same light and field as r.", "The ratio of n³r to the clamped permittivity along the field reaches 0.14 pm/V, for about the same light and field as r.", "The k-points, the basis and the real-space grids leave an error of up to about 7% of the largest entry of χ⁽²⁾ or of the Raman tensors. That is the program's own bound, whose part from the k-points was 2 to 25 times the true error in our tests.", "The remaining notes are on the crystal's structure and ground state.", "The crystal lies 8 meV per atom above another structure of this formula, one from the Materials Project in space group R3."]}, "run_times": {"this_property": ["r²SCAN DFPT Raman tensors and χ⁽²⁾ with their ground state (16 atoms, 3×3×3 k-mesh, 6×6×6 k-mesh for the field's response in a reduced basis): 12 min on 16 vCPUs (AMD EPYC).", "r²SCAN DFPT Γ-point phonons, permittivity and Born charges with their ground state (16 atoms, 49 k-points, 64-point k-mesh for the field's response in a reduced basis): 14 min on 16 vCPUs (AMD EPYC).", "Together these used 6.9 vCPU-hours."]}}